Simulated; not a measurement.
{"formula": "GaMo4S8", "space_group": "F-43m", "property": "a calculation that gave no result", "of": {"calculation": "a fit to the energies of spin orders", "settings": {"transition": "Curie"}}, "method": {"name": "a fit to the energies of spin orders, for the crystal as relaxed in r²SCAN", "program": "The DFT code for the ground state"}, "notes": ["The remaining notes are on the crystal's structure and ground state.", "r²SCAN can choose the wrong magnetic order, or give one to a crystal that really has none."], "caution": "The crystal's structure or ground state is in some doubt; see the notes after the results.", "structure": {"cell": {"a": 9.791}, "sites": [["Ga", "4a", 0, 0, 0], ["Mo", "16e", 0.3984, 0.3984, 0.3984], ["S", "16e", 0.135, 0.135, 0.135], ["S", "16e", 0.6331, 0.6331, 0.6331]], "relaxed_in": "r²SCAN", "starting_structure": "a measured one from the Crystallography Open Database"}, "ground_state": {"method": "r²SCAN", "program": "dft", "energy_above_hull_meV_per_atom": 0, "magnetic_order": "ferromagnetic", "kind_of_order_is_decided_in_this_method": false}, "notes_on_the_results": {"notes": ["The calculation in r²SCAN gave no ordering temperature. The couplings were to be fitted to the energies of collinear orders. 12 runs were made, in cells of up to 26 atoms, of which 8 are left out, for moments that changed their sizes or directions. The k-meshes have 36 to 125 points. That leaves too few to fix the couplings, so there are no values. Spins that turn over or change size with their order don't follow a Heisenberg model.", "The remaining notes are on the crystal's structure and ground state.", "The magnetic order is undecided, since the lowest states are too close to rank with confidence.", "A distortion to a lower symmetry strains the crystal by up to 1.2% and shifts atoms by up to 0.05 Å, which is averaged out in the structure that is given.", "In r²SCAN, a gap as narrow as this crystal's is often half the real one, or less."]}, "run_times": {"this_calculation": ["r²SCAN single point, 6 runs (spin-polarised): from 14 s to 63 s (both of those: 13 atoms, 5×5×5 k-mesh) on 4 vCPUs (AMD EPYC), summing to 3.5 min.", "r²SCAN single point, 9 runs (spin-polarised): from 22 s (13 atoms, 5×5×5 k-mesh) to 5.4 min (26 atoms, 36 k-points) on 16 vCPUs, summing to 19 min.", "Together these used 5.2 vCPU-hours."]}}